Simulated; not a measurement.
{"formula": "ZrRuTe", "space_group": "F-43m", "property": "effective masses", "method": {"name": "r²SCAN without spin–orbit coupling or phonons, as the bare bands' conductivity masses, averaged over each edge's carriers at 300 K", "program": "The DFT code and BoltzTraP2 26.3.1", "known_error": "We have no test on the edges of a gap that may lie between d levels, whose masses depend strongly on the functional."}, "notes": ["The distance to the next band is the least at one k-point, among the states within 0.1 eV of the edge.", "Spin–orbit coupling on its heavy atoms can change the masses markedly.", "Spin–orbit coupling splits a degenerate valence top, and in our tests on nine cubic crystals made the holes' density-of-states mass 1.8 times lighter.", "The remaining notes are on the crystal's structure and ground state.", "The gap in r²SCAN is typically 20 to 30% too narrow, by our tests."], "caution": "Some of these results are doubtful; see the notes after them.", "structure": {"cell": {"a": 6.292}, "sites": [["Zr", "4a", 0, 0, 0], ["Ru", "4c", 0.25, 0.25, 0.25], ["Te", "4b", 0.5, 0.5, 0.5]], "relaxed_in": "r²SCAN", "starting_structure": "a calculated one from the Open Quantum Materials Database"}, "values": {"electron_mass_mₑ": 0.54, "electron_density_of_states_mass_mₑ": 0.58, "effective_density_of_conduction_states_at_300_K_per_cm3": 1.1e+19, "conduction_bottom_at": "Γ", "distance_to_the_next_conduction_band_eV": 0.52, "hole_mass_mₑ": 0.76, "hole_density_of_states_mass_mₑ": 3.2, "effective_density_of_valence_states_at_300_K_per_cm3": 1.4e+20, "valence_top_at": "L", "distance_to_the_next_valence_band_eV": 0.0}, "ground_state": {"method": "r²SCAN", "program": "dft", "energy_above_hull_meV_per_atom": 0, "magnetic_order": "none"}, "notes_on_the_results": {"notes": ["Two bands meet at the valence top.", "HSE06 puts the valence top at Γ, so the holes' masses may differ from these."]}, "run_times": {"this_property": ["r²SCAN single point with band energies, 6 runs (3 atoms, 5×5×5 k-mesh): from 5 s (bands at 35 k-points) to 12 s (bands at 320 k-points) on 4 vCPUs (AMD EPYC), summing to 50 s.", "BoltzTraP2, band interpolation and Boltzmann transport (3 atoms, 4 bands, 516 irreducible k-points): 44 s on 4 vCPUs (AMD EPYC).", "Together these used 6.3 vCPU-minutes."]}}